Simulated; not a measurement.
{"formula": "La3Ag4Au2", "space_group": "C2/m", "property": "relaxed structure and formation energy", "method": {"name": "r²SCAN", "program": "dft", "known_error": "On alloys and other crystals with few anions or none in our tests, it missed measured formation enthalpies by 0.05 eV per atom and volumes by 1.5% on average. Its competing phases and elements may have used any of our builds. Put on one zero, their energies agreed within 0.13 meV per atom in nine of ten, but about one magnetic run in fifty ended in another state."}, "notes": ["A learned potential took the relaxation's first steps, and DFT finished it. No distortion of lower symmetry was looked for, except any that an order of spins or orbitals brings, so the crystal may be unstable against one.", "The values with spin–orbit coupling rest on a further run, with no atom moved. All the others leave it out.", "The hull is built from a list of measured and predicted phases of these elements, in the same method. Most of those were relaxed by a learned potential and then loosely by DFT, which in a few left the potential's cell as it was.", "In our tests the cohesive energies of 22 transition metals missed by 0.4 eV per atom on average, and a compound carries its elements' errors in proportion.", "The states at the Fermi level are averaged over about 0.1 eV.", "A label such as La1 counts that element's sites, in the structure's order.", "The formation energy is relative to double hcp La, fcc Ag and fcc Au."], "structure": {"cell": {"a": 11.194, "b": 4.742, "c": 9.103, "beta": 114.15}, "sites": [["La", "2a", 0, 0, 0], ["La", "4i", 0.3273, 0, 0.3424], ["Ag", "4i", 0.0425, 0, 0.3797], ["Ag", "4i", 0.2761, 0, 0.9439], ["Au", "4i", 0.3944, 0, 0.7281]], "relaxed_in": "r²SCAN", "before_relaxation": {"source": "a calculated one from the Alexandria database", "space_group": "C2/m", "cell": {"a": 11.14, "b": 4.829, "c": 9.159, "beta": 115.57}, "sites": [["La", "2a", 0, 0, 0], ["La", "4i", 0.3251, 0, 0.3456], ["Ag", "4i", 0.0363, 0, 0.3742], ["Ag", "4i", 0.2747, 0, 0.9419], ["Au", "4i", 0.3992, 0, 0.7306]]}}, "values": {"formation_energy_eV_per_atom": -0.512, "energy_above_hull_meV_per_atom": 34, "cohesive_energy_eV_per_atom": 3.86, "band_gap_eV": 0.0, "states_at_fermi_level_per_eV_per_atom": 0.79, "unenhanced_sommerfeld_coefficient_mJ_per_K2_per_mol_of_atoms": 1.85, "density_g_per_cm3": 9.36, "volume_Å3_per_atom": 24.5, "magnetic_order": "none", "formation_energy_with_spin_orbit_eV_per_atom": -0.521, "band_gap_with_spin_orbit_eV": 0.0, "states_at_fermi_level_with_spin_orbit_per_eV_per_atom": 0.77, "dimensions_of_bonding": 3, "is_polar": false, "nearest_neighbours_Å": {"Ag–Ag": 2.72, "Ag–Au": 2.77, "La–Au": 3.28}, "neighbours": {"La1": "4 Au at 3.28 Å, 8 Ag (2 at 3.29 and 6 at 3.33 Å) and 2 La at 3.71 Å", "La2": "4 Au (1 at 3.28, 2 at 3.30 and 1 at 3.43 Å), 8 Ag at 3.30 to 3.43 Å and 2 La at 3.71 and 3.76 Å", "Ag1": "1 Ag at 2.72 Å, 2 Au at 2.77 Å and 6 La (1 at 3.29, 2 at 3.30 and 3 at 3.34 Å)", "Ag2": "2 Ag at 2.74 Å, 1 Au at 2.78 Å and 6 La (3 at 3.33, 2 at 3.36 and 1 at 3.43 Å)", "Au": "3 Ag (2 at 2.77 and 1 at 2.78 Å) and 6 La (3 at 3.28, 2 at 3.30 and 1 at 3.43 Å)"}, "lowest_mixture_of_other_formulas": [{"formula": "La14Ag51", "space_group": "P-6", "share_of_atoms": 0.516, "formation_energy_eV_per_atom": -0.253, "structure_is_from": "the Materials Project"}, {"formula": "LaAu", "space_group": "Cmcm", "share_of_atoms": 0.365, "formation_energy_eV_per_atom": -0.9, "structure_is_from": "the Materials Project"}, {"formula": "LaAgAu", "space_group": "P-62m", "share_of_atoms": 0.119, "formation_energy_eV_per_atom": -0.636, "structure_is_from": "our own calculations"}], "energy_above_that_mixture_meV_per_atom": 23}, "notes_on_the_results": {"notes": ["The crystal lies 34 meV per atom above another structure of this formula, one from our own calculations in space group P-62m. That structure has a formation energy of −0.545 eV per atom and 24.2 Å³ per atom, and is listed with 9 atoms in its primitive cell. On its own mesh of k-points, that structure's gap is zero in r²SCAN.", "The relaxed crystal is itself among the listed phases, one from Alexandria.", "No lower state came from starting with parallel or opposed spins."]}, "run_times": {"relaxation_and_ground_state": ["The learned potential PET-MAD, first guess at the structure, which DFT may not use (9 atoms): 15 s on 4 vCPUs (AMD EPYC).", "r²SCAN single point, 8 runs (9 atoms): from 11 s (144 k-points, light settings) to 32 s (144 k-points, spin-polarised, light settings) on 4 vCPUs, summing to 2.6 min.", "r²SCAN single point, 4 runs: from 12 s (9 atoms, 432 k-points) to 28 s (18 atoms, 80 k-points, spin-polarised, light settings) on 16 vCPUs (AMD EPYC), summing to 78 s.", "r²SCAN relaxation, 2 runs (9 atoms): 16 s (192 k-points, 7 steps) and 26 s (432 k-points, 5 steps) on 16 vCPUs (AMD EPYC).", "r²SCAN single point with band energies (9 atoms, 240 k-points, bands at 298 k-points): 17 s on 16 vCPUs (AMD EPYC).", "r²SCAN single point with density of states (9 atoms, 100 k-points, 800-point k-mesh for the density of states): 12 s on 16 vCPUs (AMD EPYC).", "r²SCAN+SOC single point with density of states (9 atoms, 100 k-points, 800-point k-mesh for the density of states): 50 s on 16 vCPUs (AMD EPYC).", "Together these used 65 vCPU-minutes."]}}